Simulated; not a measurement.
{"formula": "V2Te2O9", "space_group": "P2_1/c", "property": "point defect", "of": {"defect": "Si on V's site", "site": ["V", "4e", 0.2915, 0.537, 0.2645]}, "method": {"name": "HSE06 supercell at one k-point, with the atoms held where r²SCAN left them after a search in PBEsol, and corrected for its size", "program": "VASP 6.6.1, with our DFT code for the band gap and the permittivities, and pydefect 0.10.1 for the correction", "known_error": "Only two deep acceptors' levels were checked, which were 0.06 and 0.13 eV deeper than measured; it binds localised holes less deeply than our study in r²SCAN, by up to 2 eV in the widest gaps."}, "notes": ["VASP then ran HSE06 on four of the defect's structures and on the perfect cell, with the atoms held. Those are the states that were stable in r²SCAN or might become so, and the hybrid hasn't tested any other charge. The valence-band top is the perfect cell's highest level, moved by r²SCAN's step from its k-point to the true top, and the gap of 3.2 eV is HSE06's by our DFT code. These values leave out spin–orbit coupling, which hardly changes the ground state's gap.", "Only the nearest neighbours are listed, so longer bonds may be left out.", "In such a compound of V, HSE06's gap may be too wide as well as too narrow, and the levels' depths err with it.", "The remaining notes are on the crystal's structure and ground state.", "In our tests on thirteen oxides of pentavalent V, the gap in r²SCAN was from 13% narrower than the measured one to 30% wider, and more often wider."], "caution": "Some of these results are doubtful; see the notes after them.", "structure": {"cell": {"a": 7.23, "b": 9.583, "c": 10.112, "beta": 93.96}, "sites": [["V", "4e", -0.0012, 0.249, 0.0397], ["V", "4e", 0.2915, 0.537, 0.2645], ["Te", "4e", 0.1377, 0.0205, 0.2881], ["Te", "4e", 0.4565, 0.2207, 0.5623], ["O", "4e", 0.0727, 0.6378, 0.57], ["O", "4e", 0.0611, 0.6394, 0.3058], ["O", "4e", 0.0951, 0.0601, 0.6739], ["O", "4e", 0.1695, 0.1512, 0.4292], ["O", "4e", 0.1906, 0.6417, 0.9498], ["O", "4e", 0.2435, 0.1963, 0.125], ["O", "4e", 0.3472, 0.0422, 0.8983], ["O", "4e", 0.4081, 0.7024, 0.2802], ["O", "4e", 0.4452, 0.0418, 0.6433]], "relaxed_in": "r²SCAN", "starting_structure": "a measured one from the Crystallography Open Database"}, "values": {"host_band_gap_eV": 3.23, "stable_charges": null, "transition_levels": [{"charges": "+2/0", "above_valence_band_eV": null, "below_conduction_band_eV": null}, {"charges": "0/-1", "above_valence_band_eV": 0.97, "below_conduction_band_eV": 2.26}]}, "ground_state": {"method": "r²SCAN", "program": "our DFT code", "energy_above_hull_meV_per_atom": 0, "magnetic_order": "none"}, "notes_on_the_results": {"notes": ["Charges from +3 to −1 were calculated, in a supercell of 104 atoms whose images lie 12.0 Å apart. There, at one mean-value k-point, away from Γ, VASP relaxed 16 defect structures with PBEsol, and then, with r²SCAN, the best at each charge that the defect held. A relaxation stops, often at its first step in the second functional, once it is predicted to gain under 4 meV more in the first or 8 meV in the second, and that gain is counted. One that runs out of steps may have up to 50 meV left. The size correction (after Kumagai and Oba) uses a static permittivity of 14 to 22 by axis. Of two sites it is on the one that is lowest at a charge of −1, by 0.47 eV in PBEsol. Its other charges were started only there, and on another site its levels may differ.", "The study in r²SCAN has these doubts. The closed shell at a charge of +1 came out unstable beside a stable open one, from whose structure it wasn't started. So a lower form or spin of it may have been missed, and its energy and levels aren't settled. By this method a hole also traps itself in the perfect crystal, by 0.37 eV, so no more than the rest of its depth binds it to the defect. The hybrid ran only on its structures, so a level beside a charge of +1 isn't settled here either.", "As the Fermi level rises through the gap, the defect's charge seems to go from +2 to 0, then −1. (+2/0) isn't settled, and came out 0.57 eV above the valence-band top and 2.66 eV below the conduction-band bottom. It takes more than one electron at once (negative U), and there the charge +1 lies 0.12 eV higher. (0/−1) lies 0.97 eV above the valence-band top and 2.26 eV below the conduction-band bottom.", "Counting from the valence-band top, the study from r²SCAN's energies, in the same gap, has (+2/0) unsettled at 0.27 eV; (0/−1) at 1.22 eV. That study's energy at a charge of 0 isn't plain r²SCAN's, whose self-interaction tends to spread a carrier. The trapped hole's energy is taken from its orbital, as calculated in the same structure without that carrier. Not all of that study's levels are settled.", "At a charge of −1, it has 5 O at 1.62 to 1.95 Å, where V had 5 O at 1.58 to 2.00 Å, and lies 0.3 Å off the site. At a charge of 0, with one unpaired electron and 81% of the atoms' spin on one O, it has 5 O at 1.64 to 1.86 Å, where V had 5 O at 1.58 to 2.00 Å. At a charge of +2, with one unpaired electron and 94% of the atoms' spin on two O, it has 5 O at 1.64 to 1.84 Å, where V had 4 O at 1.58 to 1.88 Å, and lies 0.5 Å off the site, and one O atom has moved 1.3 Å off its site, and two O have formed a bond of 1.38 Å.", "At a charge of 0, HSE06 leaves a force of 2.1 eV/Å, net of any in the perfect cell, on an atom, so that state might gain up to some tenths of an eV by relaxing. With self-interaction taken out, the study in r²SCAN traps a hole 1.22 eV from the valence-band top, at a charge of 0. Methods can differ by half an eV or more on such a carrier, even on one structure."]}, "run_times": {"this_property": ["Our DFT code, r²SCAN single point (52 atoms, 16 k-points): 13 s on 16 vCPUs (AMD EPYC).", "Our DFT code, HSE06 single point with band energies (52 atoms, 16 k-points, bands at 3 k-points): 6.9 min on 32 vCPUs (AMD EPYC).", "Our DFT code, r²SCAN single point with band energies (52 atoms, 36 k-points, bands at 4 k-points): 22 s on 16 vCPUs (AMD EPYC).", "Our DFT code, r²SCAN DFPT Γ-point phonons, permittivity and Born charges with their ground state (52 atoms, 24 k-points, further k-points of its own for the field's response): 5.8 min on 16 vCPUs (AMD EPYC).", "pydefect, finite-size charge corrections, 27 runs: 2 to 4 s each on 4 vCPUs, summing to 63 s.", "Its runs, timed or not, include those on the perfect crystal, and the semilocal search for the defect's structures."]}}